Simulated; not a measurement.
{"formula": "In2AlSe4", "space_group": "I-42m", "property": "optical response and colour of a metal", "method": {"name": "r²SCAN+rVV10", "program": "dft", "known_error": "In our tests on 21 metals, its reflectance near 633 nm missed the measured one by 4 percentage points in the median, but by 19 to 28 in copper, TiN and AuAl₂, and in an earlier test by 38 in VN."}, "notes": ["The spectrum is that of independent particles, without local fields or spin–orbit coupling. The free electrons' damping isn't calculated, but taken as 0.1 eV. The transitions between bands are smeared by 0.1 eV, and their lifetimes, which would smooth peaks and dips, are left out.", "A reflectance is a flat surface's at normal incidence, and the colour is that of its mirror reflection in daylight. They and ε are means over polarisations. The film is free-standing and has that mean ε, and the sunlight is AM1.5G. The sphere is far smaller than the wavelength, and a value for a range is a mean over photon energy.", "The lowest plasmon is taken as the first energy at which ε₁ rises through zero with an ε₂ under 2, or under 5 if that zero is sharp. The strongest peak of energy loss can lie far higher."], "values": {"unscreened_plasma_energy_of_free_electrons_eV": 3.1, "least_unscreened_plasma_energy_over_polarisations_eV": 2.24, "polarisation_of_plasmon_and_onset": "across c", "lowest_plasmon_eV": 1.3, "interband_onset_eV": null, "width_of_clear_window_above_plasmon_eV": 0.0, "reflectance_percent": {"450 nm": 24, "550 nm": 21, "633 nm": 19, "650 nm": 18}, "permittivity_at_633_nm": {"ε1": 6.3, "ε2": 1.3}, "interband_ε2": {"0.5 eV": 1.7, "0.75 eV": 1.3, "1 eV": 1.3, "1.25 eV": 0.86, "1.5 eV": 0.47, "2 eV": 1.4, "3 eV": 3.4, "5 eV": 8.3}, "colour_CIELAB": {"L*": 53, "a*": 2, "b*": -6, "C*": 6}, "sunlight_absorbed_by_an_opaque_piece_percent": 72, "daylight_through_a_10_nm_film_percent": 74, "width_of_hyperbolic_range_eV": 0.1, "absorption_of_a_small_sphere_in_water_um2_per_um3": {"400 to 700 nm": 5.7, "700 to 1350 nm": 12}, "mean_interband_ε2_from_800_to_2500_nm": 1.1}, "structure": {"cell": {"a": 6.5, "c": 9.393}, "sites": [["In", "4d", 0, 0.5, 0.25], ["Al", "2a", 0, 0, 0], ["Se", "8i", 0.2387, 0.2387, 0.1025]], "relaxed_in": "r²SCAN+rVV10", "starting_structure": "a calculated one from the Alexandria database"}, "ground_state": {"method": "r²SCAN+rVV10", "program": "dft", "energy_above_hull_meV_per_atom": 101, "magnetic_order": "none"}, "notes_on_the_results": {"notes": ["The free electrons' plasma energy is 3.10 eV (3.5 across c and 2.2 along c). The plasmon is given for light polarised across c, where the crystal conducts best. With the transitions between bands, the lowest plasmon lies at 1.30 eV, where that polarisation's ε₁ rises through zero and ε₂, with the free electrons' part, is 1.6. By axis, the lowest plasmons are: 1.30 eV across c and 0.94 eV along c.", "Up to 8 eV, the mean ε₂ of the transitions between bands has local peaks of 7.2 at 3.6 eV and 8.8 at 5.3 eV. For light polarised across c, the ε₂ of the transitions between bands is already over 1 at 0.3 eV, the lowest energy that is looked at, so no onset is given. But it falls under 1 higher up. Counting only energies below 5 eV, it stays there longest from 1.31 eV, and that stretch ends at 1.89 eV. It is over 1 at the plasmon, so no clear window, in which it would stay under 1, opens there.", "Between 0.5 and 5 eV, a small sphere of it in water absorbs with its most prominent peak at 1.09 eV, where its cross-section for each volume is 31 μm² per μm³ and ε is −2.9 + 2.4i for the polarisation that absorbs most. The sphere's plasmon needs ε₁ near −3.5 and a small ε₂.", "From 1.03 eV to 1.13 eV the crystal is hyperbolic: ε₁ is negative for one polarisation and positive for another, and in both larger in size than ε₂. The loss matters least at 1.05 eV, where ε is −3.6 + 2.7i across c and 1.3 + 0.91i along c. Its lower end is set by the positive ε₁, and just beyond it ε is 0.95 + 0.97i along c. Its upper end is set by the negative ε₁, and just beyond it ε is −2.2 + 2.2i across c."]}, "run_times": {"this_property": ["r²SCAN+rVV10 single point with independent-particle optics (7 atoms, 7×7×7 k-mesh, 102 bands, k·p interpolation between the k-points): 70 s on 4 vCPUs (AMD EPYC)."]}}